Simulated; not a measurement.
{"formula": "In2AlF6", "space_group": "C2/m", "property": "lattice thermal conductivity", "of": {"temperature_K": 300}, "method": {"name": "harmonic phonons by finite displacements in r²SCAN", "program": "Our DFT code for the forces and phonopy 4.13 for the interpolation, with our own scripts for the force constants and sums", "known_error": "In our tests of r²SCAN, 11 of 136 crystals with a measured structure had an imaginary mode, and in 7 crystals whose lowest mode was at 20i to 73i cm⁻¹, VASP's lay within 9 cm⁻¹ of it."}, "notes": ["The electrons are smeared by 0.15 eV, which weakens any anomaly that comes from the Fermi surface.", "In a metal an imaginary mode can depend on the functional: in our test on a compound without moments, one of about 70i cm⁻¹ in r²SCAN was a real 75 in PBEsol.", "The k-points can move a metal's low modes far: in our tests a denser mesh raised one by half in one metal, and made a large imaginary one real in another.", "Wavevectors q are in the reciprocal axes of the conventional cell."], "caution": "The crystal's structure or ground state is in some doubt; see the notes after the results.", "structure": {"cell": {"a": 7.872, "b": 7.199, "c": 4.757, "beta": 112.81}, "sites": [["In", "4i", 0.3719, 0, 0.66], ["Al", "2a", 0, 0, 0], ["F", "4i", 0.1404, 0, 0.7802], ["F", "8j", 0.1515, 0.1711, 0.2526]], "relaxed_in": "r²SCAN", "starting_structure": "a calculated one from the Alexandria database"}, "values": {"conductivity_W_per_m_K": null}, "ground_state": {"method": "r²SCAN", "program": "our DFT code", "energy_above_hull_meV_per_atom": 17, "magnetic_order": "none"}, "notes_on_the_results": {"notes": ["No conductivity was calculated, since the Boltzmann equation needs every phonon to be real.", "There are imaginary modes at 1 of the 6 wavevectors that were calculated. The lowest calculated mode is 41i cm⁻¹ at q = (0, 0, 1/2). It has 92% of its kinetic energy on F. F moves furthest. So the crystal, as calculated, would distort at 0 K, unless zero-point motion prevents it. Heat can make such a structure stable, which harmonic phonons can't show.", "The remaining notes are on the crystal's structure and ground state.", "In our runs, under 1% of the halogen-rich crystals that began from a measured structure were metals without moments. So the real crystal may distort, split its valences or take moments, and have a gap, though HSE06 seldom opened one in such a metal's own structure."]}, "run_times": {"this_property": ["Our DFT code, r²SCAN single point (9 atoms, 480 k-points): 29 s on 4 vCPUs (AMD EPYC).", "Our DFT code, r²SCAN single point, 100 runs: from 12 s (9 atoms, 480 k-points) to 64 s (18 atoms, 560 k-points) on 16 vCPUs, summing to 45 min.", "phonopy, phonon spectrum and thermal properties from given force constants (9 atoms): 2 s on 4 vCPUs (AMD EPYC).", "phonopy, phonon density of states from given force constants (9 atoms): 2 s on 4 vCPUs (AMD EPYC).", "Together these used 12 vCPU-hours."]}}